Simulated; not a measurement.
{"formula": "PtAu3In2", "space_group": "C2/m", "property": "relaxed structure and formation energy", "method": {"name": "r²SCAN", "program": "our DFT code", "known_error": "On alloys and other crystals with few anions or none in our tests, it missed measured formation enthalpies by 0.05 eV per atom and volumes by 1.5% on average. Its competing phases and elements may have used any of our builds. Put on one zero, their energies agreed within 0.13 meV per atom in nine of ten, but about one magnetic run in fifty ended in another state."}, "notes": ["A learned potential took the relaxation's first steps, and DFT finished it. No distortion of lower symmetry was looked for, except any that an order of spins or orbitals brings, so the crystal may be unstable against one.", "The values with spin–orbit coupling rest on a further run, with no atom moved. All the others leave it out. In our tests on six compounds, our DFT code and VASP differed by 0.01 eV per atom on average in the coupling's effect on the formation energy.", "The hull is built from a list of measured and predicted phases of these elements, in the same method. Most of those were relaxed by a learned potential and then loosely by DFT, which in a few left the potential's cell as it was.", "In our tests the cohesive energies of 22 transition metals missed by 0.4 eV per atom on average, and a compound carries its elements' errors in proportion.", "The states at the Fermi level are averaged over about 0.1 eV.", "A label such as Au1 counts that element's sites, in the structure's order.", "The formation energy is relative to fcc Pt, fcc Au and tetragonal In.", "Our list of phases has no other structure of this formula, so none was compared."], "values": {"formation_energy_eV_per_atom": -0.242, "energy_above_hull_meV_per_atom": 73, "cohesive_energy_eV_per_atom": 3.7, "band_gap_eV": 0.0, "states_at_fermi_level_per_eV_per_atom": 0.3, "unenhanced_sommerfeld_coefficient_mJ_per_K2_per_mol_of_atoms": 0.72, "density_g_per_cm3": 14.6, "volume_Å3_per_atom": 19.25, "magnetic_order": "none", "formation_energy_with_spin_orbit_eV_per_atom": -0.227, "band_gap_with_spin_orbit_eV": 0.0, "states_at_fermi_level_with_spin_orbit_per_eV_per_atom": 0.32, "dimensions_of_bonding": 3, "is_polar": false, "nearest_neighbours_Å": {"Pt–In": 2.72, "Au–Au": 2.83}, "neighbours": {"Pt": "7 In at 2.72 to 2.87 Å and 1 Pt at 2.77 Å", "Au1": "8 Au at 2.83 to 3.04 Å and 2 In at 2.90 Å", "Au2": "9 Au (7 at 2.83 to 3.01 and 2 at 3.43 Å) and 2 In at 2.85 and 2.89 Å", "Au3": "6 Au (2 at 2.84, 2 at 2.85 and 2 at 2.96 Å) and 3 In (2 at 2.87 and 1 at 3.05 Å)", "In1": "3 Pt (1 at 2.72 and 2 at 2.74 Å), 3 Au (1 at 2.85 and 2 at 2.87 Å) and 5 In (2 at 3.30, 2 at 3.43 and 1 at 3.52 Å)", "In2": "4 Pt (2 at 2.79 and 2 at 2.87 Å), 4 Au (1 at 2.89, 2 at 2.90 and 1 at 3.05 Å) and 4 In (2 at 3.43, 1 at 3.52 and 1 at 3.55 Å)"}, "lowest_mixture_of_other_formulas": [{"formula": "PtAuIn2", "space_group": "P-3m1", "share_of_atoms": 0.667, "formation_energy_eV_per_atom": -0.473, "structure_is_by_analogy": true}, {"formula": "Au", "share_of_atoms": 0.333}], "energy_above_that_mixture_meV_per_atom": 73}, "structure": {"cell": {"a": 13.43, "b": 3.426, "c": 10.647, "beta": 109.41}, "sites": [["Pt", "4i", 0.1074, 0, 0.0206], ["Au", "4i", 0.0632, 0, 0.405], ["Au", "4i", 0.2763, 0, 0.6195], ["Au", "4i", 0.3857, 0, 0.3548], ["In", "4i", 0.2286, 0, 0.8608], ["In", "4i", 0.4801, 0, 0.8265]], "relaxed_in": "r²SCAN", "before_relaxation": {"source": "a calculated one from the Alexandria database", "space_group": "C2/m", "cell": {"a": 13.422, "b": 3.525, "c": 10.648, "beta": 108.88}, "sites": [["Pt", "4i", 0.1078, 0, 0.0245], ["Au", "4i", 0.063, 0, 0.4066], ["Au", "4i", 0.2773, 0, 0.6187], ["Au", "4i", 0.3849, 0, 0.3541], ["In", "4i", 0.2285, 0, 0.861], ["In", "4i", 0.4838, 0, 0.8273]]}}, "notes_on_the_results": {"notes": ["No lower state came from starting with parallel or opposed spins."]}, "run_times": {"relaxation_and_ground_state": ["The learned potential PET-MAD, first guess at the structure, which DFT may not use (12 atoms): 12 s on 4 vCPUs (AMD EPYC).", "Our DFT code, r²SCAN single point, 4 runs (12 atoms): from 8 s (144 k-points, light settings) to 16 s (180 k-points, light settings) on 4 vCPUs (AMD EPYC), summing to 51 s.", "Our DFT code, r²SCAN single point, 9 runs: from 9 s (12 atoms, 144 k-points, spin-polarised, light settings) to 39 s (24 atoms, 80 k-points, spin-polarised, light settings) on 16 vCPUs, summing to 3.0 min.", "Our DFT code, r²SCAN relaxation, 2 runs (12 atoms): 19 s (216 k-points, 5 steps) and 31 s (400 k-points, 7 steps) on 16 vCPUs (AMD EPYC).", "Our DFT code, r²SCAN single point with band energies (12 atoms, 225 k-points, bands at 283 k-points): 24 s on 16 vCPUs (Intel Xeon).", "Our DFT code, r²SCAN single point with density of states (12 atoms, 90 k-points, 720-point k-mesh for the density of states): 17 s on 16 vCPUs (AMD EPYC).", "Our DFT code, r²SCAN+SOC single point with density of states (12 atoms, 90 k-points, 720-point k-mesh for the density of states): 70 s on 16 vCPUs (AMD EPYC).", "Together these used 95 vCPU-minutes."]}}